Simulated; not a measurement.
{"formula": "HfSnO3", "space_group": "R-3", "property": "lattice thermal conductivity", "of": {"temperature_K": 300}, "method": {"name": "the phonons' Boltzmann equation with three-phonon, four-phonon and isotope scattering, and wave-like tunnelling between branches, on forces from r²SCAN+rVV10", "program": "The DFT code, phono3py 4.13 and FourPhonon 1.3, with our own scripts for the force constants", "known_error": "In our test of r²SCAN+rVV10 near 300 K on 14 crystals of layers or chains, and none of molecules, it was typically a factor of 1.4 from the measured value, and mostly too high."}, "notes": ["The conductivity is a mean over directions, for the perfect lattice as it is at 0 K, whether or not that survives to this temperature.", "The force constants were fitted to the forces in 142 randomly displaced supercells, with Born charges found by perturbation theory with r²SCAN.", "The strongest bonds set the cubic forces' share, which says little of a loosely held atom.", "The carriers' medians are weighted by the heat that each mode carries, and that of the free path needn't be the product of the other two. These medians follow whichever modes still carry the heat, so more scattering can raise them.", "Branches are counted from the lowest at each wavevector.", "The phonons' mesh has 1,089 wavevectors, and a listed mode's share of the heat is that of all its equivalent wavevectors together. The modes nearest Γ also stand for the longer waves that the mesh misses, so their shares, and those of the lowest frequencies, depend on the mesh.", "Tunnelling between branches is in the conductivity, and is left out of the shares of the heat and of the medians.", "The crystal is taken as perfectly ordered, and any mixing of its elements on one kind of site, as in a solid solution, would usually lower the conductivity, and greatly if their masses differ widely.", "Wavevectors q are in the reciprocal axes of the conventional cell.", "The values leave out spin–orbit coupling.", "The remaining notes are on the crystal's structure and ground state.", "The gap in r²SCAN+rVV10 is typically 20 to 30% too narrow, by our tests."], "caution": "Some of these results are doubtful; see the notes after them.", "structure": {"cell": {"a": 5.376, "c": 20.384}, "sites": [["Hf", "6c", 0, 0, 0.1674], ["Sn", "6c", 0, 0, 0.3921], ["O", "18f", 0.0014, 0.3442, 0.5539]], "relaxed_in": "r²SCAN+rVV10", "starting_structure": "a calculated one from the Materials Project"}, "values": {"conductivity_W_per_m_K": 13, "conductivity_by_axis_W_per_m_K": null, "isotopically_pure_conductivity_W_per_m_K": 13, "conductivity_in_100_nm_grains_W_per_m_K": 5.0, "frequency_below_which_heat_is_carried_in_100_nm_grains_cm-1": {"50%": 55, "90%": 131}, "percent_of_heat_by_the_lowest_three_branches_in_100_nm_grains": 74, "lattice_thermal_diffusivity_mm2_per_s": 6.8, "isochoric_heat_capacity_MJ_per_m3_K": 1.96, "heat_carriers": {"median_free_path_nm": 160, "median_speed_km_per_s": 2.8, "median_lifetime_ps": 63, "percent_of_heat_capacity_that_carries_half_the_heat": 0.73}, "frequency_below_which_heat_is_carried_cm-1": {"50%": 34, "90%": 89}, "percent_of_heat_by_frequency_cm-1": {"0 to 20": 17, "20 to 40": 46, "40 to 60": 15, "60 to 80": 10, "80 to 100": 5, "100 to 120": 3, "over 120": 5}, "percent_of_heat_by_branch": {"1": 19, "2": 29, "3": 40, "4": 6, "5": 1, "6": 1, "7 to 30": 4}, "modes_that_carry_the_most_heat": [{"branch": 3, "at": "q = (1/11, 0, 0)", "equivalent_wavevectors": 6, "frequency_cm-1": 32, "speed_km_per_s": 4.9, "lifetime_ps": 120, "percent_of_heat": 6.5}, {"branch": 2, "at": "q = (1/11, 0, 0)", "equivalent_wavevectors": 6, "frequency_cm-1": 19, "speed_km_per_s": 2.9, "lifetime_ps": 270, "percent_of_heat": 4.9}, {"branch": 3, "at": "q = (1/11, 0, 1/3)", "equivalent_wavevectors": 6, "frequency_cm-1": 33, "speed_km_per_s": 4.7, "lifetime_ps": 120, "percent_of_heat": 4.7}, {"branch": 3, "at": "q = (0, 1/11, 1/3)", "equivalent_wavevectors": 6, "frequency_cm-1": 33, "speed_km_per_s": 4.7, "lifetime_ps": 97, "percent_of_heat": 3.8}, {"branch": 2, "at": "q = (0, 1/11, 1/3)", "equivalent_wavevectors": 6, "frequency_cm-1": 20, "speed_km_per_s": 2.8, "lifetime_ps": 260, "percent_of_heat": 3.6}, {"branch": 2, "at": "q = (1/11, 0, 1/3)", "equivalent_wavevectors": 6, "frequency_cm-1": 20, "speed_km_per_s": 2.7, "lifetime_ps": 190, "percent_of_heat": 2.5}, {"branch": 3, "at": "q = (1/11, 0, 2/3)", "equivalent_wavevectors": 6, "frequency_cm-1": 35, "speed_km_per_s": 4.3, "lifetime_ps": 90, "percent_of_heat": 2.4}, {"branch": 3, "at": "q = (0, 1/11, 2/3)", "equivalent_wavevectors": 6, "frequency_cm-1": 34, "speed_km_per_s": 4.3, "lifetime_ps": 74, "percent_of_heat": 2.0}], "heat_capacity_weighted_anharmonic_linewidth_percent_of_frequency": 1.8, "cubic_forces_at_classical_thermal_displacements_percent_of_harmonic": 16, "four_phonon_percent_of_heat_carrying_phonons_scattering": 5, "tunnelling_percent_of_conductivity": 1}, "ground_state": {"method": "r²SCAN+rVV10", "program": "dft", "energy_above_hull_meV_per_atom": 149, "magnetic_order": "none"}, "notes_on_the_results": {"notes": ["The values by direction aren't settled, since the mesh of phonons is too coarse for them.", "The conductivity would be 11% higher without four-phonon scattering, and 11% lower in the relaxation-time approximation.", "Our own correction for the longest sound waves, which phono3py's mesh samples poorly, gives 13% of the conductivity.", "The grains' walls are taken to scatter every phonon. The conductivity in grains includes 0.17 W/(m K) of tunnelling, which was calculated again with the walls' scattering added to the modes' widths.", "By the fitted force constants, the lowest optical mode at Γ is 77 cm⁻¹, moving the atoms mostly along c, with 98% of its kinetic energy on Hf; and the lowest mode of the waves that double the cell, at q = (0, 0, 3/2), is 20 cm⁻¹, moving the atoms mostly perpendicular to c, with 53% of its kinetic energy on Hf, 33% on Sn and 14% on O. Under 40 cm⁻¹ the fit can be off by tens of cm⁻¹, and can hide a weak instability. A mode can be low because its atoms are heavy, so these shares needn't show which atom is held most loosely.", "A separate calculation of its harmonic spectrum, by frozen waves, found no imaginary mode at its own wavevectors.", "The remaining notes are on the crystal's structure and ground state.", "Learned potentials relaxed some other structures of this formula and put them higher, and DFT didn't calculate them, so one may still be lower."]}, "run_times": {"this_property": ["Drawing of randomly displaced supercells: 2 s on 4 vCPUs (AMD EPYC).", "r²SCAN+rVV10 single point, 72 runs: from 15 s (30 atoms, 6 k-points) to 29 s (50 atoms, 4 k-points) on 4 vCPUs (AMD EPYC), summing to 26 min.", "r²SCAN+rVV10 single point, 74 runs: from 7 s (40 atoms, 2×2×2 k-mesh) to 17 s (50 atoms, 12 k-points) on 16 vCPUs, summing to 12 min.", "r²SCAN DFPT permittivity and Born charges with their ground state (10 atoms, 81 k-points, further k-points of its own for the field's response): 10 s on 16 vCPUs (AMD EPYC).", "phono3py and FourPhonon, phonon Boltzmann transport with three-phonon scattering and randomly sampled four-phonon processes, after a fit of force constants to given forces (10 atoms, 1,089 three-phonon q-points): 3.8 min on 16 vCPUs (AMD EPYC).", "Together these used 6.1 vCPU-hours."]}}